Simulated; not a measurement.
{"formula": "TaV4Ga3", "space_group": "Immm", "property": "electric field gradients and quadrupole couplings", "method": {"name": "r²SCAN", "program": "dft", "known_error": "In our tests on 74 crystals, none a known magnet or with a U, 83 quadrupole couplings lay typically 10% from the measured ones, but small ones can be far off, and in four salts with nearly degenerate d orbitals Fe's Mössbauer splittings were mostly 1.6 to 3 times too large."}, "notes": ["The gradients are for atoms at rest. Vzz is the tensor's principal value of largest size. A coupling is the size of eQVzz/h, for the isotope's tabulated quadrupole moment Q (Stone, IAEA, INDC(NDS)-0833, 2021). A site's number counts its element's sites in the structure's order.", "Spin–orbit coupling is left out, which can move the gradients at and beside Ta. In our tests it moved some heavy elements' by next to nothing, and Bi's in Bi₂Se₃ by over half.", "The gradients are those of the magnetic state, whose order, uneven filling of the orbitals or slight distortion can give a site a gradient or an asymmetry that the structure's symmetry forbids. Where it makes a site's atoms differ, the largest is given. An NQR line leaves out the hyperfine field of that order, which would split it."], "caution": "Some of these results are doubtful; see the notes after them.", "structure": {"cell": {"a": 3.458, "b": 4.114, "c": 16.133}, "sites": [["Ta", "2a", 0, 0, 0], ["V", "4i", 0, 0, 0.2421], ["V", "4j", 0.5, 0, 0.127], ["Ga", "2c", 0.5, 0.5, 0], ["Ga", "4j", 0.5, 0, 0.3659]], "relaxed_in": "r²SCAN", "starting_structure": "a calculated one from the Alexandria database"}, "values": {"sites": {"Ta": {"Vzz_1e21_V_per_m2": -18.1, "asymmetry": 0.95, "isotope": "181Ta", "quadrupole_coupling_size_MHz": 1386, "highest_NQR_line_MHz": 268}, "V1": {"Vzz_1e21_V_per_m2": -2.18, "asymmetry": 0.84, "isotope": "51V", "quadrupole_coupling_size_MHz": 2.74, "highest_NQR_line_MHz": 0.543}, "V2": {"Vzz_1e21_V_per_m2": -3.4, "asymmetry": 0.83, "isotope": "51V", "quadrupole_coupling_size_MHz": 4.28, "highest_NQR_line_MHz": 0.848}, "Ga1": {"Vzz_1e21_V_per_m2": -9.87, "asymmetry": 0.57, "Vzz_axis": "along b", "isotope": "69Ga", "quadrupole_coupling_size_MHz": 40.8, "highest_NQR_line_MHz": 21.5}, "Ga2": {"Vzz_1e21_V_per_m2": -6.44, "asymmetry": 0.03, "Vzz_axis": "along b", "isotope": "69Ga", "quadrupole_coupling_size_MHz": 26.6, "highest_NQR_line_MHz": 13.3}}}, "ground_state": {"method": "r²SCAN", "program": "dft", "energy_above_hull_meV_per_atom": 89, "magnetic_order": "antiferromagnetic"}, "notes_on_the_results": {"notes": ["By Löwdin's projections, Ga1's p orbital along the axis of Vzz holds 0.98 electrons, and the two across it 0.72 each on average; Ga2's p orbital along the axis of Vzz holds 1.00 electrons, and the two across it 0.82 each on average. These counts move charge from anions to cations, so they compare only between sites with like neighbours, and to about 0.03 electron. In our tests such counts followed large changes of a gradient, but not always those of about 10%.", "At Ta, V1 and V2, a coarser mesh of k-points may change the gradient by up to a quarter, or by 0.04 × 10²¹ V/m² where it is small.", "Where the asymmetry is near 1, Vzz's sign and axis say little.", "The remaining notes are on the crystal's structure and ground state.", "Only some starts reach its moments, and DFT often gives such a metal moments that the real one lacks, so this one's may not be real."]}, "run_times": {"this_property": ["r²SCAN single point with electric field gradients, 2 runs (16 atoms, spin-polarised): 2.7 min (432 k-points) and 4.2 min (972 k-points) on 16 vCPUs (AMD EPYC).", "r²SCAN single point (16 atoms, 480 k-points, spin-polarised): 3.0 min on 16 vCPUs (AMD EPYC).", "Together these used 2.6 vCPU-hours."]}}